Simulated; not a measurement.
{"fragment": "CHCHCCHO", "formula": "C4H3O", "face": "Ir(100)", "about": "Part of a network of reactions for the thermal atomic layer deposition of Ir on itself. The slab was cut from the crystal at rev-vdW-DF2's lattice (a = 3.859 Å), and is 7.7 Å thick, with its lowest 60% of atoms held. In rev-vdW-DF2 its surface energy is 22% above that of the lowest face that was tried, (111). In rev-vdW-DF2's tests of this slab with Cl, CO and an adatom, a finer k-mesh than the energies' moved an energy of adsorption by up to 0.009 eV (0.5%), a wider cell (where the site was the same) by 0.02 eV (0.9%), and more held layers by 0.06 eV (3.3%), where the percentages are of those energies' mean size. This face is as it was cut. A real clean Ir(100) takes on a denser, nearly hexagonal top layer, which many adsorbates undo, and which wasn't calculated.", "method": "Plane-wave PAW DFT. rev-vdW-DF2 made the structures and vibrations, from starts that learned potentials proposed, and r²SCAN+rVV10, optB88-vdW and RPBE are single points on those structures. optB88-vdW is close kin to rev-vdW-DF2, so their agreement shows little, and RPBE has no dispersion, so it binds large fragments too weakly. A star marks what is adsorbed. Each fragment is alone in its cell on a clean face, where a film that grows is crowded and rough. Energies are electronic, with no zero-point energy unless they say so. The slab is Ir80, with its lowest 48 atoms held, in a cell of 1.19 nm² by 25 Å, with a dipole correction. Its k-mesh is 2×2 shifted for structures and 3×3 shifted for energies, which are extrapolated from a Gaussian smearing of 0.2 eV. Each energy had a search for lower electronic states. rev-vdW-DF2's also tested for a magnet, and the other methods have spin only where it found one. Free molecules and solids were relaxed in rev-vdW-DF2 too, in cells and meshes of their own, and each method has one cutoff for them and the slab. Atoms count as bonded within 1.22 times the sum of their covalent radii plus 0.1 Å, and hollows of different stacking aren't told apart. Wavenumbers are with the slab held still, so by the reduced mass the stretch of a bond to one of its atoms is too low, by up to about half where that atom is much the lighter.", "search": "The learned potential PET-MAD relaxed 112 starts, which were made by docking it at random sites. It then tried 96 changes to the lowest. Another learned potential relaxed 144 more starts. DFT relaxed 3 of the proposed structures.", "known_errors": ["Against 9 binding energies of H, O and small molecules on Ru, Rh and Ir, derived from measurements, the mean absolute error was 0.33 eV (29% of the mean size) in rev-vdW-DF2, 0.49 (43%) in r²SCAN+rVV10, 0.33 (29%) in optB88-vdW and 0.29 (25%) in RPBE. In rev-vdW-DF2, all of them were too strong. RPBE's error is mostly that of NH₃ and two alkanes, which it binds too weakly or not at all. In rev-vdW-DF2, 7 differences between them of over 0.2 eV (0.61 on average) were 25% off, and 100% had the right sign. So rev-vdW-DF2 missed our pass mark (0.2 eV and 25%, with differences under 50% off and 85% right in sign). Trends between faces are barely tested. No measured case had a halogen, a precursor or a large ligand, or was on Mo or a compound.", "A random 75 early fragments were searched again, about three times as hard and from another seed. In rev-vdW-DF2 that found a state over 0.1 eV lower (3% of a mean formation energy) in 6 of them, by at most 0.8 eV. The larger ones among them had had about 50 to 65 starts on PET-MAD, where later ones have 112."], "first_starts_that_became_something_else_on_PET-MAD": {"CCHCCHO* + H*": 8, "CHCCCHO* + H*": 7, "CHCHCCO* + H*": 2, "cyclo[CCH(O)CHCH]*": 1, "others": 1}, "formation_energy_eV": {"reaction": "4 CH4(g) + H2O(g) → CHCHCCHO* + 7.5 H2(g)", "rev-vdW-DF2": 3.02, "r²SCAN+rVV10": 3.2, "optB88-vdW": 3.1, "RPBE": 4.93, "range": "1.91 eV, 54% of their mean size (0.18 eV without RPBE)", "signs": "agree"}, "in_rev-vdW-DF2": {"bonded": "C to 2 Ir (×2); C to 1 Ir (×2); O to 2 Ir", "bonds_to_the_slab_Å": {"C1–Ir(s)": [2.05, 2.13], "C3–Ir(s)": [2.49], "C5–Ir(s)": [2.03, 2.13], "C6–Ir(s)": [2.38], "O8–Ir(s)": [2.15, 2.18]}, "own_bonds_Å": {"C1–H2": 1.1, "C1–C3": 1.44, "C3–H4": 1.1, "C3–C5": 1.45, "C5–C6": 1.44, "C6–H7": 1.1, "C6–O8": 1.35}, "bader_charge_e": -0.79, "bader_charges_e": {"C1": -0.24, "H2": 0.07, "C3": -0.06, "H4": 0.06, "C5": -0.22, "C6": 0.51, "H7": 0.09, "O8": -0.99}, "work_function_eV": {"clean": 5.81, "with_it": 5.14}, "d_band_centre_of_the_bonded_atoms_when_clean_eV": -2.02, "largest_move_of_a_slab_atom_Å": 0.15, "wavenumbers_cm-1": "156 238 249 293 378 411 447 493 548 554 648 765 820 872 1014 1071 1165 1187 1194 1324 1357 3002 3015 3020", "poses_and_their_eV_above_it_on_the_structures_mesh": [["C to 2 Ir (×2); C to 1 Ir (×2); O to 2 Ir", 0.0], ["C to 2 Ir (×2); C to 1 Ir; O to 1 Ir", 0.19], ["C to 2 Ir (×2); O to 1 Ir", 0.39]], "structure_Å": "C1 0.00 0.00 1.62; H2 -0.06 -0.80 2.37; C3 -0.52 1.29 2.01; H4 -1.23 1.33 2.85; C5 0.06 2.53 1.54; C6 -0.59 3.75 1.93; H7 -1.32 3.78 2.74; O8 -0.09 4.98 1.63; Ir(s) -1.44 -0.23 0.07; Ir(s) 1.33 -0.21 0.07; Ir(s) -1.52 2.55 0.10; Ir(s) 1.42 2.52 0.04; Ir(s) -1.51 5.31 0.06; Ir(s) 1.40 5.25 0.06"}, "run_times": ["a search for a fragment's poses with the learned potential PET-MAD (88 atoms): 917 s on 16 vCPUs (AMD EPYC).", "relaxations with a learned potential, and not DFT (88 atoms): 23 s on one shared H100.", "rev-vdW-DF2 relaxation of a slab, 4 runs (80 to 88 atoms): 58 to 483 s each on 16 vCPUs (AMD EPYC, Intel Xeon).", "rev-vdW-DF2 single point on a slab, with a search for lower electronic states, 3 runs (80 to 88 atoms): 29 to 641 s each on 16 vCPUs (AMD EPYC).", "r²SCAN+rVV10 single point on a slab, with a search for lower electronic states, 2 runs (80 to 88 atoms): 193 to 386 s each on 16 vCPUs (AMD EPYC, Intel Xeon).", "optB88-vdW single point on a slab, with a search for lower electronic states, 2 runs (80 to 88 atoms): 49 to 106 s each on 16 vCPUs (AMD EPYC).", "RPBE single point on a slab, with a search for lower electronic states, 2 runs (80 to 88 atoms): 56 to 82 s each on 16 vCPUs (AMD EPYC, Intel Xeon).", "rev-vdW-DF2 force constants of an adsorbate by finite differences in the DFT code, 2 runs (88 atoms): 734 to 884 s each on 16 vCPUs (AMD EPYC)."]}